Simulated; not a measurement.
{"formula": "Mn(SO4)F", "space_group": "C2/c", "property": "refractive index and optical absorption", "method": {"name": "r²SCAN+U by independent particles, moved to HSE06's gap, without excitons, local fields, phonons or spin–orbit coupling", "program": "dft", "known_error": "We have no test on magnets, and in our tests on 54 other crystals with direct gaps over 1.2 eV, it missed the refractive index measured below the gap by 3% on average."}, "notes": ["HSE06 can hold up moments and open a false gap in a compound that is really a metal, as many with one d electron or a mixed valence are.", "The onsets share the error of HSE06's gap. In our tests on 44 magnetic insulators of 3d metals, HSE06 missed the measured gap, mostly an edge of absorption, by 0.7 eV on average, and was usually too wide.", "The remaining notes are on the crystal's structure and ground state.", "In our tests on oxides, the gap in r²SCAN with a U missed measured ones by 0.5 eV on average, and was about as often too wide as too narrow.", "r²SCAN+U can choose the wrong magnetic order, or give one to a crystal that really has none."], "caution": "Some of these results are doubtful; see the notes after them.", "structure": {"cell": {"a": 7.156, "b": 7.35, "c": 7.096, "beta": 117.62}, "sites": [["Mn", "4c", 0.25, 0.25, 0], ["S", "4e", 0, 0.1359, 0.25], ["O", "8f", 0.1, 0.2652, 0.1608], ["O", "8f", 0.1603, 0.0266, 0.4196], ["F", "4e", 0, 0.6753, 0.25]], "relaxed_in": "r²SCAN+U (U = 1.7 eV on Mn)", "starting_structure": "a calculated one, made by putting other elements into a structure from the Materials Project or the Crystallography Open Database and relaxing it with the learned potential PET-OMat"}, "values": {"refractive_index_at_long_wavelengths": 1.84, "electronic_permittivity": 3.39, "refractive_index_at_589_nm": 1.96, "refractive_index_at_589_nm_by_polarisation": {"along b": 1.7, "at 55° from a": 1.93, "at 27° from c": 2.21}, "birefringence_at_long_wavelengths": 0.357, "birefringence_at_589_nm": 0.509, "abbe_number": null, "onset_of_direct_absorption_at_1_per_μm_eV": 2.68, "onset_above_band_gap_eV": 0.92, "onset_of_direct_absorption_at_10_per_μm_eV": 3.06, "direct_absorption_at_589_nm_per_μm": 0.028, "efficiency_of_an_ideal_solar_cell_0.5_μm_thick_by_direct_absorption_percent": 6.2}, "ground_state": {"method": "r²SCAN+U", "program": "dft", "energy_above_hull_meV_per_atom": 16, "magnetic_order": "antiferromagnetic"}, "notes_on_the_results": {"notes": ["Every transition is moved up by 1.53 eV, which makes the least direct gap 1.76 eV, as in HSE06. That is also its band gap.", "The transition across r²SCAN+U's least direct gap is forbidden or nearly so: its Kane energy 2|p|²/m is under 0.01 eV. No transition at that point up to 3.0 eV higher has a mean Kane energy of 1 eV.", "Direct absorption that is under 1 per μm, but can still matter in a thick piece, begins at the least direct gap of 1.76 eV.", "Some polarisation reaches 1 per μm at 2.66 eV, and at 3.67 eV all of them do, a spread of 1.01 eV. The first polarisation lies at 42° from c and the last along b, 90° apart.", "Up to 9 eV, the mean ε₂, smoothed, has peaks of 2.4 at 3.3 eV, 2.5 at 6.4 eV, 1.3 at 7.9 eV and 1.5 at 8.7 eV.", "Light of 589 nm lies above the direct gap, so the index there is the real part of a complex one, which we haven't tested and which can change fast with the wavelength. The mean index rises by 0.1687 from 656 to 486 nm, for an Abbe number of 5.7, which doesn't count, since the crystal absorbs at or near those wavelengths.", "Sunlight (AM1.5G) offers 20.7 mA/cm² above the band gap of 1.76 eV, of which a film 500 nm thick on a mirror, with no reflection at its front, absorbs 4.7. With only the radiative loss of a perfect absorber with that gap, a film's efficiency would be 6.2%. That is as uncertain as the absorption near the edge.", "The shift exceeds the gap that it corrects, so the strength of the absorption near the edge is uncertain. Where that absorption is strong, the index is uncertain too, even at long wavelengths. In a magnet one shift for all transitions is crude, and those within an ion's own shell, which colour many such crystals, are missing.", "The remaining notes are on the crystal's structure and ground state.", "The crystal lies 16 meV per atom above another structure of this formula, one built by analogy with a form of FeSO₄F, in space group P-1.", "In rougher runs, whose k-points may differ, another magnetic order has nearly the lowest one's energy, and a gap in r²SCAN+U that is about 0.4 eV wider."]}, "run_times": {"this_property": ["HSE06 single point with band energies (28 atoms, 3×3×3 k-mesh, bands at 7 k-points, spin-polarised): 72 s on 16 vCPUs (AMD EPYC).", "r²SCAN+U single point with independent-particle optics, 2 runs (28 atoms, 256 k-points, spin-polarised): 67 s (1 k-point for the optics, 52 empty bands) and 33 min (96 empty bands) on 16 vCPUs (AMD EPYC).", "Together these used 9.5 vCPU-hours."]}}